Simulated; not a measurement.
{"formula": "CsGeCl3", "space_group": "R3m", "property": "surface energy and band edges", "of": {"face": "(1 0 -1 0)", "terminations": ["Cl, with CsGe at 2.01 Å beneath it as cut", "2 Cl, with CsGe at 1.01 Å beneath it as cut"]}, "method": {"name": "r²SCAN+rVV10 on a slab, with HSE06 for the band edges that are marked so", "program": "dft", "known_error": "In our tests on ten faces, ionisation energies were on average 0.4 eV off in HSE06 and 0.8 in r²SCAN, and up to 1.1 and 1.7 too low (MgO), and seven faces' affinities 0.3 and 0.4 eV off on average, and up to 0.9 and 1.2; the surface energy is untested."}, "notes": ["The cut isn't flat, but goes round some atoms.", "The slab's two sides differ, so its energy and stress are their means, and any pair of numbers is in the order of the terminations.", "The slab is bare and stoichiometric. A learned potential (PET-OMat) chose its cut and starting positions, from which r²SCAN+rVV10 relaxed it, with its middle held. A reconstruction may have been missed.", "The remaining notes are on the crystal's structure and ground state.", "The gap of a halide in r²SCAN+rVV10 is typically 25 to 35% too narrow, by our tests."], "caution": "Some of these results are doubtful; see the notes after them.", "values": {"mean_surface_energy_J_per_m2": 0.18, "ionisation_energy_eV": [5.15, 4.99], "electron_affinity_eV": [3.15, 3.0], "ionisation_energy_hse06_eV": [5.36, 5.19], "electron_affinity_hse06_eV": [2.93, 2.76], "mean_tensile_surface_stress_averaged_over_directions_N_per_m": 0.1, "outer_atoms_move_out_from_slab_middle_A": [{"Cl": -0.13}, {"Cl": -0.36}]}, "structure": {"cell": {"a": 7.573, "c": 9.294}, "sites": [["Cs", "3a", 0, 0, 0], ["Ge", "3a", 0, 0, 0.4859], ["Cl", "9b", 0.1534, 0.8466, 0.3485]], "relaxed_in": "r²SCAN+rVV10", "starting_structure": "a calculated one from the Materials Project", "slab": {"atoms": 45, "thickness_A": 19.7, "surface_cell": {"a": 7.57, "b": 9.29, "gamma": 90.0}}}, "ground_state": {"method": "r²SCAN+rVV10", "program": "dft", "energy_above_hull_meV_per_atom": 0, "magnetic_order": "none"}, "notes_on_the_results": {"notes": ["Those differ slightly, which adds to the error of any difference between the runs, and can by itself fail a check.", "Relaxing moves Cl atoms by up to 1.0 Å, so the values are of a face that has rearranged, and may no longer end as it was cut.", "The cut breaks 17.1 Cs–Cl (3.78 to 3.79 Å) bonds per nm², besides 5.7 Ge–Cl (2.98 Å) contacts, for the two new faces together."]}, "run_times": {"this_property": ["The learned potential PET-OMat, first guess at the structure, which DFT may not use (5 atoms): 9 s on 4 vCPUs (Intel Xeon).", "The learned potential PET-OMat, screening and relaxations of candidate slabs, 5 runs (at most 128 atoms): from 49 s (1 face) to 3.5 min (12 faces) on 16 vCPUs (AMD EPYC), summing to 8.5 min.", "r²SCAN+rVV10 relaxation in a fixed cell, 4 runs (cell with vacuum): from 27 s (20 atoms, 9 k-points, 6 steps) to 58 s (45 atoms, 6 k-points, 6 steps) on 16 vCPUs, summing to 2.8 min.", "r²SCAN+rVV10 single point, 9 runs: from 7 s (5 atoms, 80 k-points) to 68 s (5 atoms, 1,344 k-points) on 4 vCPUs (Intel Xeon), summing to 4.2 min.", "r²SCAN+rVV10 single point, 10 runs: from 10 s (20 atoms, 16 k-points, cell with vacuum) to 41 s (45 atoms, 9 k-points, cell with vacuum) on 16 vCPUs (Intel Xeon), summing to 4.3 min.", "r²SCAN+rVV10 single point with band energies, 2 runs (cell with vacuum): 75 s (30 atoms, 12 k-points, bands at 29 k-points) and 82 s (45 atoms, 9 k-points, bands at 14 k-points) on 16 vCPUs (Intel Xeon).", "r²SCAN+rVV10 single point with band energies (5 atoms, 54 k-points, bands at 1 k-point): 7 s on 4 vCPUs (Intel Xeon).", "HSE06 single point, 3 runs: from 5 s (5 atoms, 54 k-points) to 47 s (30 atoms, 4 k-points, cell with vacuum) on 16 vCPUs (Intel Xeon), summing to 80 s.", "r²SCAN+rVV10 single point, 2 runs (20 atoms, cell with vacuum): 59 s (16 k-points) and 2.3 min (121 k-points) on 16 vCPUs (Intel Xeon).", "Together these used 6.4 vCPU-hours.", "These runs were for 7 cuts of its faces together."]}}